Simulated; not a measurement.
{"formula": "Ba2SrPd4Sb3", "space_group": "P-4m2", "property": "Mössbauer parameters", "of": {"nucleus": "121Sb"}, "method": {"name": "r²SCAN+rVV10", "program": "dft", "known_error": "In our tests its isomer shifts missed 16 measured ones by 0.5 mm/s on average, and its quadrupole couplings missed 83 measured ones of various elements, three of them Sb's, by 10% in the median."}, "notes": ["The parameters are for atoms at rest. Velocities are for the γ ray of 37.13 keV. The coupling is eQVzz, for the ground level's tabulated quadrupole moment Q of −543 mb (Stone, IAEA, INDC(NDS)-0833, 2021). A site's number counts its element's sites in the structure's order.", "The isomer shift is against InSb, from the density at the nucleus by a straight line that is fitted to the measured shifts of 16 sites. In our tests that line put InSb itself at +0.47 mm/s, and not at zero. How well it ranks similar crystals hasn't been tested.", "Spin–orbit coupling is left out, which can move the gradients at and beside Sb. In our tests it moved some heavy elements' by next to nothing, and Bi's in Bi₂Se₃ by over half."], "values": {"sites": {"Sb1": {"isomer_shift_mm_per_s": 1.35, "quadrupole_coupling_mm_per_s": -4.58, "Vzz_1e21_V_per_m2": 10.4, "asymmetry": 0, "Vzz_axis": "along c"}, "Sb2": {"isomer_shift_mm_per_s": 1.31, "quadrupole_coupling_mm_per_s": 2.15, "Vzz_1e21_V_per_m2": -4.9, "asymmetry": 0.3, "Vzz_axis": "at right angles to c"}}, "mean_isomer_shift_mm_per_s": 1.33}, "structure": {"cell": {"a": 4.756, "c": 11.187}, "sites": [["Ba", "2g", 0, 0.5, 0.2711], ["Sr", "1a", 0, 0, 0], ["Pd", "1c", 0.5, 0.5, 0.5], ["Pd", "1d", 0, 0, 0.5], ["Pd", "2g", 0, 0.5, 0.8529], ["Sb", "1b", 0.5, 0.5, 0], ["Sb", "2g", 0, 0.5, 0.6169]], "relaxed_in": "r²SCAN+rVV10", "starting_structure": "a calculated one from the Alexandria database"}, "ground_state": {"method": "r²SCAN+rVV10", "program": "dft", "energy_above_hull_meV_per_atom": 56, "magnetic_order": "none"}, "notes_on_the_results": {"notes": ["By Löwdin's projections, Sb1's valence shell holds 1.47 s and 3.72 p electrons, of which the p orbital along the axis of Vzz holds 1.18 electrons, and the two across it 1.27 each on average; Sb2's valence shell holds 1.52 s and 3.53 p electrons, of which the p orbital along the axis of Vzz holds 1.22 electrons, and the two across it 1.16 each on average. These counts move charge from anions to cations, so they compare only between sites with like neighbours, and to about 0.03 electron. In our tests an imbalance of under 0.2 electron followed the gradient poorly. In a few test crystals an s electron was worth about −19 mm/s of shift, and a p electron +1."]}, "run_times": {"this_property": ["r²SCAN+rVV10 single point with electric field gradients, 2 runs (10 atoms): 26 s (726 k-points) and 40 s (1,568 k-points) on 16 vCPUs (AMD EPYC).", "r²SCAN+rVV10 single point (10 atoms, 384 k-points): 69 s on 4 vCPUs (AMD EPYC).", "Together these used 22 vCPU-minutes."]}}